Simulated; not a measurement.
{"case": "Sb in place of Si at the interface of NiSi(100) on Si(111)", "method": "The results below are calculated by density functional theory, and not measured. Each follows the name of its functional. The learned potential PET-MAD relaxed 200 starting structures. From its lowest, undistorted sites and displacements of the best, r²SCAN in our DFT code (PAW, 500 eV, Gaussian smearing of 0.1 eV) relaxed 23 to 0.02 eV/Å on a shifted 3×2 k-mesh, and gave the listed sites' values on 6×4. The slab has a dipole correction. Its two ends are held, at the distance that PET-MAD's relaxation or else the clean cell gave, unless r²SCAN's stress across it was over 0.3 GPa and so reset that. HSE06, also in our DFT code, ran on the whole cell at r²SCAN's structures. Its value is its difference from r²SCAN on 3×2, added to r²SCAN's. Taking that on 2×1 instead moves the energies and shifts that are given by up to 0.02 eV. For 4 of HSE06's sites our DFT code warned that a state with a gap or unpaired electrons might lie lower, which wasn't pursued. Band edges are the bulk crystal's in the same functional, placed in the cell by the potential at its atoms. For the lower density, only each region's lowest site, and any undistorted rival of a distorted one, were relaxed again by r²SCAN in a wider cell, with spin where they had it and values on 3×3. The meshes leave a change of under about 0.03 eV between the densities unresolved. A site has spin only where a moment is given. Nothing has spin–orbit coupling.", "check_against_measurements": "This method failed its check against measurements: r²SCAN missed 14 segregation and partition energies at silicides and germanides by 0.46 eV (root mean square), against 0.28 eV for guessing zero, though nearly all of those rest on one study each and about half weren't at equilibrium. Its shifts at the lowest site missed 22 measured changes in the effective barrier, mostly at unknown densities of dopant, by 0.26 eV, against 0.29 eV for guessing no change, and had the right sign for only 11 of the 15 that were 0.1 eV or more. No measurement tested the segregation energy from the semiconductor's interior, which site is lowest, the barriers themselves, or any value in HSE06 or at the lower density.", "numerical_checks": "In 24 cases at contacts, r²SCAN single points in VASP came within 0.08 eV of our DFT code's for one segregation energy each and any shift, and a finer k-mesh moved those by up to 0.04 eV. A longer search found no lower site for that energy but for a form of Se in Si that only a dense sheet can take. A slab thinner by a fifth moved four dopants' energies at one contact by up to 0.07 eV from the semiconductor's interior and 0.13 eV from the metal's.", "limits": "This is one ordered interface at 0 K, with one dopant atom in each cell. It has no steps, dislocations, vacancies, clusters or second phases, which can dominate a real sample, and nothing tests whether so much of the dopant would dissolve.", "interface": "Calculated figures here are r²SCAN's, unless another method is named. NiSi (MnP type, space group Pnma, with a = 5.11, b = 3.35 and c = 5.57 Å before straining) is laid with its (100) face on Si(111), and its [0 0 1] direction along the semiconductor's [1 −1 0]. The semiconductor has r²SCAN's own lattice, and the contact is strained to fit it, by +3.7% along that direction and −0.4% across it. That leaves it under a mean tension of 3.4 GPa, which a relaxed film lacks. That stress lowers a dopant's energy inside the contact by about 0.11 eV for each 5 Å³ that it adds, and does the opposite for one that shrinks the crystal. This orientation was picked because it fits a small cell, and needn't be the one in which a real film grows. The Si ends in a plane of 4 Si (a whole one has 6). The next plane has 6 Ni, and the one over it 4 Si. The bonds from the semiconductor to the contact, up to 1.2 times the sum of the covalent radii, are 22 Si–Ni of 2.15 to 2.81 Å and 8 Si–Si of 2.48 to 2.66 Å. The slab has 29 Å of the semiconductor under 15 Å of the contact. The contact's far face is held on the strained crystal's sites, and is bare. Hydrogen closes every bond of the semiconductor's far face. The learned potential PET-MAD searched over where each crystal ends and how the two lie, with single atoms of Ni and Si added or removed, and r²SCAN relaxed 10 of its lowest structures. The lowest of those was taken. Short anneals with that potential then found no lower arrangement of the same atoms. The search may have missed a lower structure, and kept only abrupt ones, so any mixing or further reaction of the two crystals is left out. The structure wasn't compared with a measured one.", "definitions": "The segregation energy is that of the cell with Sb on the lowest site found at the interface, less that with it on the lowest found in one side's interior, both in place of Si. It is negative where the dopant prefers the interface, which reaches from about 3.6 Å under the boundary to 3.5 Å over it. The boundary is the height at which Si, below, meets NiSi. The energies in sites count from that lowest site at the interface. Every cell is neutral and has one dopant, so in an interior too the dopants form a sheet. Its carriers can pass to the other side, 1 to 2 nm away, so that reference isn't a bulk crystal's at a set Fermi level. The shift is the doped cell's barrier for electrons less the clean cell's, from the electrostatic potential at the deep atoms of each side, so that it includes any band bending in the first 1 to 2 nm. The barrier for holes changes by as much the other way. A barrier lies between the Fermi level and a band edge of bulk Si, and is negative where the Fermi level is in that band. Sb was also tried in place of Ni or as an interstitial, with DFT only where the potential put that near the lowest. Sites that replace different atoms are compared at the chemical potentials that the crystals Si and NiSi set.", "warnings": ["In r²SCAN the fit leaves NiSi under a mean tension of 3.4 GPa, which can move a misfitting dopant's energy there by tenths of an eV from a relaxed film's.", "Some of these results are doubtful; see the notes after them."], "dopant_density_in_1e14_per_cm2": 1.3, "segregation_energy_eV": {"from the interior of Si": {"r2SCAN": -0.58, "HSE06": -0.76}, "from the interior of NiSi": {"r2SCAN": -0.86, "HSE06": -0.78}}, "electron_barrier_shift_eV": {"r2SCAN": 0.0, "HSE06": -0.02}, "lowest_site_at_the_interface": {"relaxed_in": "r2SCAN", "place": "the first atomic layer of Si", "sort": "in place of Si", "height_over_the_boundary_A": -0.9, "neighbours": "2 Ni at 2.53 to 2.61 Å and 4 Si at 2.65 to 2.83 Å", "replaces_atom": 109, "moved_off_that_site_A": 0.4}, "partition_energy_eV": {"inside NiSi less inside Si": {"r2SCAN": 0.28, "HSE06": 0.02}}, "barriers_eV": {"r2SCAN": {"clean": {"for electrons": 0.28, "for holes": 0.49}, "doped": {"for electrons": 0.28, "for holes": 0.49}}, "HSE06": {"clean": {"for electrons": 0.46, "for holes": 0.69}, "doped": {"for electrons": 0.44, "for holes": 0.71}}}, "at_a_lower_density_in_r2SCAN": {"dopant_density_in_1e14_per_cm2": 0.65, "segregation_energy_eV": {"from the interior of Si": -0.53, "from the interior of NiSi": -0.87}, "electron_barrier_shift_eV": 0.0, "neighbours_at_the_interface": "2 Ni at 2.53 to 2.62 Å and 4 Si at 2.65 to 2.83 Å"}, "sites": [{"relaxed_in": "r2SCAN", "place": "the interior of Si", "sort": "in place of Si", "height_over_the_boundary_A": -15.9, "neighbours": "4 Si at 2.56 to 2.57 Å", "replaces_atom": 51, "counts_as_the_interface": false, "energy_eV": {"r2SCAN": 0.58, "HSE06": 0.76}, "raises_the_upper_ends_levels_against_the_lowers_by_eV": {"r2SCAN": 0.36}}, {"relaxed_in": "r2SCAN", "place": "the sixth atomic layer of Si", "sort": "in place of Si", "height_over_the_boundary_A": -7.3, "neighbours": "4 Si at 2.57 to 2.58 Å", "replaces_atom": 65, "counts_as_the_interface": false, "energy_eV": {"r2SCAN": 0.41}, "raises_the_upper_ends_levels_against_the_lowers_by_eV": {"r2SCAN": 0.29}}, {"relaxed_in": "r2SCAN", "place": "the third atomic layer of Si", "sort": "in place of Si", "height_over_the_boundary_A": -3.3, "neighbours": "4 Si at 2.55 to 2.61 Å", "replaces_atom": 104, "counts_as_the_interface": true, "energy_eV": {"r2SCAN": 0.15, "HSE06": 0.24}, "electron_barrier_shift_eV": {"r2SCAN": -0.26, "HSE06": -0.34}}, {"relaxed_in": "r2SCAN", "place": "the second atomic layer of Si", "sort": "in place of Si", "height_over_the_boundary_A": -1.2, "neighbours": "2 Ni at 2.52 to 2.65 Å and 4 Si at 2.57 to 2.84 Å", "replaces_atom": 108, "counts_as_the_interface": true, "energy_eV": {"r2SCAN": 0.15}, "electron_barrier_shift_eV": {"r2SCAN": -0.1}}, {"relaxed_in": "r2SCAN", "place": "the second atomic layer of Si", "sort": "in place of Si", "height_over_the_boundary_A": -1.1, "neighbours": "4 Si at 2.54 to 2.93 Å and 2 Ni at 2.55 to 2.96 Å", "replaces_atom": 105, "counts_as_the_interface": true, "energy_eV": {"r2SCAN": 0.15}, "electron_barrier_shift_eV": {"r2SCAN": -0.11}}, {"relaxed_in": "r2SCAN", "place": "the first atomic layer of Si", "sort": "in place of Si", "height_over_the_boundary_A": -0.9, "neighbours": "2 Ni at 2.53 to 2.61 Å and 4 Si at 2.65 to 2.83 Å", "replaces_atom": 109, "moved_off_that_site_A": 0.4, "counts_as_the_interface": true, "energy_eV": {"r2SCAN": 0.0, "HSE06": 0.0}, "electron_barrier_shift_eV": {"r2SCAN": 0.0, "HSE06": -0.02}}, {"relaxed_in": "r2SCAN", "place": "the interior of NiSi", "sort": "in place of Si", "height_over_the_boundary_A": 9.0, "neighbours": "6 Ni at 2.43 to 2.53 Å and 2 Si at 2.80 to 2.81 Å", "replaces_atom": 169, "counts_as_the_interface": false, "energy_eV": {"r2SCAN": 0.86, "HSE06": 0.78}}], "change_in_an_electrons_potential_energy": {"about": "In r²SCAN, with the dopant on that lowest site: the median over the other atoms in slices of 4 Å, against the deep atoms of Si.", "height_over_the_boundary_A": [-29, -26, -23, -19, -14, -10, -6, -2, 2, 6, 10, 14], "eV": [0.0, 0.0, 0.0, 0.0, 0.0, 0.0, -0.01, -0.03, -0.02, 0.0, 0.0, 0.0]}, "structures": {"about": "Cartesian positions in Å, both relaxed in r²SCAN. The doped one has the lowest site at the interface, and began from PET-MAD's relaxed structure. Atoms count from 1.", "cell": [[0.0, 6.6678, 0.0], [-11.5489, 0.0, 0.0], [0.0, 0.0, 59.4635]], "boundary_z": 37.25, "held_atoms": [1, 2, 8, 9, 15, 16, 22, 23, 29, 30, 36, 37, 43, 44, 45, 46, 47, 48, 172, 176, 177, 178, 188, 192, 193, 194, 204, 208, 209, 210, 220, 224, 225, 226], "clean": ["Si -1.926 3.336 7.995", "Si -0.001 4.447 8.755", "Si 0.000 4.446 11.110", "Si -9.624 5.557 11.896", "Si -9.624 5.556 14.252", "Si -7.699 -0.001 15.038", "Si -7.698 -0.002 17.395", "Si -3.851 0.001 7.995", "Si -1.926 1.113 8.755", "Si -1.925 1.112 11.109", "Si 0.000 2.223 11.896", "Si 0.001 2.222 14.252", "Si -9.623 3.333 15.038", "Si -9.623 3.333 17.395", "Si -9.625 3.336 7.995", "Si -7.700 4.447 8.755", "Si -7.699 4.446 11.110", "Si -5.774 5.557 11.896", "Si -5.774 5.556 14.252", "Si -3.849 -0.001 15.038", "Si -3.848 -0.001 17.395", "Si -0.001 0.001 7.995", "Si -9.625 1.113 8.754", "Si -9.624 1.112 11.109", "Si -7.699 2.223 11.896", "Si -7.699 2.222 14.253", "Si -5.774 3.333 15.038", "Si -5.773 3.333 17.395", "Si -5.776 3.336 7.995", "Si -3.851 4.446 8.755", "Si -3.850 4.446 11.110", "Si -1.925 5.557 11.896", "Si -1.924 5.556 14.253", "Si 0.001 -0.001 15.039", "Si 0.001 -0.001 17.396", "Si -7.700 0.001 7.995", "Si -5.776 1.113 8.754", "Si -5.775 1.112 11.109", "Si -3.850 2.223 11.896", "Si -3.849 2.222 14.252", "Si -1.924 3.333 15.038", "Si -1.923 3.332 17.395", "H -1.925 3.336 6.500", "H -3.851 0.001 6.500", "H -9.625 3.336 6.500", "H -0.001 0.001 6.500", "H -5.775 3.336 6.500", "H -7.700 0.001 6.500", "Si -5.773 1.109 18.181", "Si -5.772 1.109 20.538", "Si -3.848 2.220 21.323", "Si -3.848 2.220 23.680", "Si -1.922 3.327 24.465", "Si -1.921 3.324 26.821", "Si 0.000 4.438 27.602", "Si -0.004 4.434 29.955", "Si -9.640 5.555 30.729", "Si -7.698 4.443 18.182", "Si -7.697 4.443 20.540", "Si -5.771 5.554 21.324", "Si -5.770 5.553 23.682", "Si -3.845 -0.002 24.468", "Si -3.843 -0.001 26.825", "Si -1.919 1.106 27.626", "Si -1.918 1.105 29.992", "Si -11.525 2.216 30.754", "Si -1.923 1.110 18.182", "Si -1.922 1.109 20.540", "Si 0.003 2.220 21.324", "Si 0.005 2.219 23.682", "Si -9.619 3.332 24.468", "Si -9.617 3.333 26.825", "Si -7.693 4.440 27.626", "Si -7.692 4.438 29.992", "Si -5.751 5.550 30.754", "Si -3.848 4.444 18.181", "Si -3.847 4.443 20.538", "Si -1.922 5.553 21.325", "Si -1.921 5.552 23.683", "Si 0.003 -0.003 24.470", "Si 0.004 -0.003 26.828", "Si -9.615 1.109 27.602", "Si -9.611 1.109 29.956", "Si -7.690 2.209 30.774", "Si -9.622 1.110 18.181", "Si -9.621 1.109 20.538", "Si -7.697 2.220 21.325", "Si -7.696 2.219 23.683", "Si -5.772 3.331 24.470", "Si -5.771 3.331 26.828", "Si -3.840 4.443 27.602", "Si -3.836 4.443 29.956", "Si -1.916 5.542 30.774", "Si 0.001 4.443 18.181", "Si 0.002 4.443 20.538", "Si -9.623 5.554 21.323", "Si -9.622 5.554 23.680", "Si -7.696 6.661 24.465", "Si -7.695 6.658 26.821", "Si -5.774 1.105 27.602", "Si -5.779 1.100 29.955", "Si -3.865 2.221 30.729", "Si -5.723 5.563 33.114", "Si -3.809 0.041 33.926", "Si -3.752 0.102 36.298", "Si -1.905 5.570 33.146", "Si -11.536 0.029 33.949", "Si -0.270 6.629 36.321", "Si -9.557 1.092 36.722", "Si -3.871 2.226 33.078", "Si -1.921 3.293 33.814", "Si -2.035 2.797 36.078", "Si -0.111 4.288 36.748", "Ni -4.299 2.377 37.747", "Ni -4.572 5.535 40.180", "Ni -4.883 6.060 42.744", "Ni -4.939 2.685 40.264", "Si -5.640 4.165 38.643", "Si -2.778 2.322 39.476", "Si -3.789 4.122 41.840", "Si -6.638 5.790 41.185", "Ni -4.554 2.147 42.814", "Ni -7.732 4.339 37.552", "Ni -7.701 0.414 38.001", "Ni -7.431 3.785 40.186", "Ni -7.772 4.379 42.744", "Ni -7.734 1.077 40.351", "Si -8.592 2.424 38.637", "Si -5.672 0.736 39.204", "Si -6.658 2.459 41.898", "Si -9.557 4.107 41.176", "Ni -7.460 0.475 42.821", "Si -11.497 2.229 33.114", "Si -9.583 3.375 33.926", "Si -9.526 3.436 36.298", "Si -7.679 2.236 33.146", "Si -5.762 3.363 33.949", "Si -6.045 3.295 36.321", "Si -3.783 4.426 36.722", "Si -9.645 5.560 33.078", "Si -7.696 6.626 33.814", "Si -7.810 6.131 36.078", "Si -5.885 0.954 36.748", "Ni -10.074 5.711 37.747", "Ni -10.347 2.201 40.180", "Ni -10.658 2.727 42.744", "Ni -10.714 6.019 40.264", "Si -11.414 0.832 38.643", "Si -8.553 5.656 39.475", "Si -9.564 0.789 41.840", "Si -0.864 2.457 41.185", "Ni -10.329 5.480 42.814", "Ni -1.957 1.005 37.552", "Ni -1.926 3.748 38.001", "Ni -1.656 0.451 40.186", "Ni -1.997 1.046 42.744", "Ni -1.960 4.411 40.351", "Si -2.818 5.757 38.637", "Si -11.446 4.070 39.204", "Si -0.883 5.793 41.898", "Si -3.782 0.774 41.176", "Ni -1.685 3.809 42.821", "Ni -7.444 3.816 45.297", "Ni -7.772 4.391 47.810", "Ni -7.776 1.056 45.346", "Si -8.560 2.419 43.704", "Si -5.678 0.750 44.392", "Si -6.656 2.450 46.931", "Si -9.545 4.122 46.233", "Ni -7.448 0.480 47.877", "Ni -7.434 3.799 50.319", "Ni -7.769 4.382 52.898", "Ni -7.778 1.063 50.393", "Si -8.561 2.415 48.752", "Si -5.670 0.744 49.481", "Si -6.653 2.451 52.013", "Si -9.540 4.118 51.316", "Ni -7.439 0.478 52.964", "Ni -4.559 5.482 45.276", "Ni -4.886 6.061 47.808", "Ni -4.886 2.722 45.352", "Si -5.673 4.082 43.699", "Si -2.786 2.410 44.392", "Si -3.771 4.124 46.928", "Si -6.659 5.791 46.233", "Ni -4.556 2.151 47.876", "Ni -4.547 5.467 50.323", "Ni -4.881 6.049 52.898", "Ni -4.890 2.730 50.392", "Si -5.669 4.084 48.750", "Si -2.783 2.410 49.483", "Si -3.766 4.118 52.013", "Si -6.653 5.785 51.316", "Ni -4.552 2.145 52.964", "Ni -10.333 2.148 45.276", "Ni -10.661 2.727 47.808", "Ni -10.661 6.056 45.352", "Si -11.448 0.748 43.699", "Si -8.561 5.744 44.392", "Si -9.546 0.790 46.928", "Si -0.884 2.457 46.233", "Ni -10.331 5.485 47.876", "Ni -10.322 2.133 50.323", "Ni -10.656 2.715 52.898", "Ni -10.665 6.064 50.392", "Si -11.443 0.750 48.750", "Si -8.557 5.744 49.483", "Si -9.540 0.784 52.013", "Si -0.879 2.451 51.316", "Ni -10.326 5.479 52.964", "Ni -1.670 0.482 45.297", "Ni -1.997 1.058 47.810", "Ni -2.001 4.390 45.346", "Si -2.786 5.753 43.704", "Si -11.452 4.084 44.392", "Si -0.882 5.784 46.931", "Si -3.770 0.788 46.233", "Ni -1.674 3.814 47.878", "Ni -1.659 0.465 50.319", "Ni -1.994 1.048 52.898", "Ni -2.004 4.397 50.393", "Si -2.786 5.749 48.752", "Si -11.445 4.078 49.481", "Si -0.879 5.785 52.013", "Si -3.766 0.784 51.316", "Ni -1.665 3.812 52.964"], "doped": ["Si -1.926 3.336 7.958", "Si -0.001 4.447 8.718", "Si 0.002 4.448 11.073", "Si -9.622 5.559 11.859", "Si -9.619 5.560 14.216", "Si -7.694 0.003 15.002", "Si -7.691 0.004 17.359", "Si -3.851 0.001 7.958", "Si -1.926 1.113 8.717", "Si -1.923 1.114 11.072", "Si 0.003 2.225 11.859", "Si 0.005 2.226 14.216", "Si -9.618 3.337 15.002", "Si -9.616 3.338 17.360", "Si -9.625 3.336 7.957", "Si -7.700 4.447 8.718", "Si -7.697 4.448 11.073", "Si -5.772 5.559 11.859", "Si -5.769 5.560 14.216", "Si -3.844 0.003 15.002", "Si -3.841 0.004 17.359", "Si -0.001 0.001 7.958", "Si -9.625 1.113 8.717", "Si -9.622 1.114 11.072", "Si -7.697 2.225 11.859", "Si -7.694 2.226 14.216", "Si -5.769 3.337 15.002", "Si -5.766 3.338 17.360", "Si -5.775 3.336 7.958", "Si -3.851 4.446 8.718", "Si -3.847 4.448 11.073", "Si -1.922 5.559 11.859", "Si -1.920 5.560 14.216", "Si 0.005 0.003 15.002", "Si 0.008 0.004 17.359", "Si -7.700 0.001 7.958", "Si -5.776 1.113 8.717", "Si -5.772 1.114 11.072", "Si -3.847 2.225 11.859", "Si -3.845 2.226 14.216", "Si -1.919 3.337 15.002", "Si -1.917 3.338 17.359", "H -1.925 3.336 6.463", "H -3.851 0.001 6.463", "H -9.625 3.336 6.463", "H -0.001 0.001 6.463", "H -5.775 3.336 6.463", "H -7.700 0.001 6.463", "Si -5.766 1.115 18.145", "Si -5.763 1.116 20.502", "Si -3.839 2.228 21.288", "Si -3.837 2.230 23.645", "Si -1.908 3.335 24.427", "Si -1.903 3.333 26.783", "Si 0.015 4.447 27.575", "Si 0.014 4.445 29.932", "Si -9.624 5.576 30.708", "Si -7.691 4.449 18.147", "Si -7.688 4.450 20.505", "Si -5.762 5.562 21.290", "Si -5.759 5.564 23.648", "Si -3.833 0.009 24.435", "Si -3.829 0.012 26.793", "Si -1.902 1.117 27.596", "Si -1.898 1.118 29.964", "Si -11.507 2.231 30.748", "Si -1.916 1.115 18.146", "Si -1.913 1.116 20.504", "Si 0.013 2.226 21.288", "Si 0.017 2.226 23.645", "Si -9.609 3.340 24.432", "Si -9.606 3.343 26.790", "Si -7.684 4.449 27.594", "Si -7.682 4.450 29.961", "Si -5.727 5.556 30.690", "Si -3.841 4.449 18.146", "Si -3.838 4.451 20.503", "Si -1.913 5.561 21.291", "Si -1.910 5.562 23.650", "Si 0.014 0.005 24.437", "Si 0.017 0.006 26.797", "Si -9.604 1.122 27.574", "Si -9.599 1.126 29.929", "Si -7.681 2.222 30.755", "Si -9.615 1.115 18.144", "Si -9.612 1.116 20.501", "Si -7.688 2.226 21.289", "Si -7.686 2.226 23.647", "Si -5.763 3.340 24.432", "Si -5.762 3.342 26.789", "Si -3.826 4.450 27.551", "Si -3.819 4.447 29.898", "Si -1.909 5.549 30.728", "Si 0.008 4.449 18.145", "Si 0.011 4.450 20.503", "Si -9.614 5.561 21.288", "Si -9.612 5.562 23.645", "Si -7.687 6.670 24.432", "Si -7.686 6.669 26.789", "Si -5.765 1.117 27.567", "Si -5.770 1.114 29.920", "Si -3.851 2.231 30.685", "Si -5.704 5.567 33.038", "Si -3.806 0.052 33.884", "Si -3.693 0.121 36.265", "Si -1.915 5.572 33.093", "Si -11.571 0.033 33.928", "Si -0.419 6.577 36.307", "Sb -9.491 1.065 36.310", "Si -3.857 2.233 33.031", "Si -1.921 3.302 33.793", "Si -2.047 2.802 36.061", "Si -0.167 4.278 36.718", "Ni -4.262 2.430 37.744", "Ni -4.565 5.546 40.203", "Ni -4.893 6.057 42.749", "Ni -4.938 2.687 40.275", "Si -5.610 4.182 38.682", "Si -2.780 2.322 39.500", "Si -3.786 4.120 41.853", "Si -6.648 5.794 41.178", "Ni -4.567 2.149 42.825", "Ni -7.663 4.376 37.566", "Ni -7.677 0.403 37.937", "Ni -7.426 3.792 40.177", "Ni -7.773 4.384 42.744", "Ni -7.750 1.078 40.319", "Si -8.552 2.439 38.600", "Si -5.681 0.735 39.224", "Si -6.668 2.460 41.889", "Si -9.544 4.111 41.160", "Ni -7.466 0.478 42.810", "Si -11.483 2.250 33.119", "Si -9.564 3.427 33.932", "Si -9.493 3.711 36.317", "Si -7.669 2.245 33.133", "Si -5.746 3.371 33.896", "Si -5.968 3.370 36.285", "Si -3.756 4.457 36.694", "Si -9.642 5.596 33.060", "Si -7.663 6.619 33.791", "Si -7.305 6.022 36.033", "Si -5.794 1.019 36.790", "Ni -10.184 5.692 37.781", "Ni -10.326 2.198 40.129", "Ni -10.654 2.728 42.722", "Ni -10.716 6.017 40.262", "Si -11.498 0.815 38.684", "Si -8.555 5.676 39.438", "Si -9.565 0.796 41.828", "Si -0.854 2.438 41.179", "Ni -10.320 5.481 42.802", "Ni -1.982 1.015 37.556", "Ni -1.938 3.728 38.006", "Ni -1.695 0.426 40.207", "Ni -1.995 1.042 42.755", "Ni -1.953 4.402 40.357", "Si -2.835 5.742 38.642", "Si -11.451 4.059 39.184", "Si -0.880 5.787 41.904", "Si -3.793 0.784 41.199", "Ni -1.678 3.804 42.820", "Ni -7.448 3.815 45.296", "Ni -7.773 4.392 47.809", "Ni -7.781 1.057 45.346", "Si -8.562 2.419 43.699", "Si -5.686 0.748 44.395", "Si -6.658 2.450 46.931", "Si -9.548 4.121 46.232", "Ni -7.449 0.480 47.880", "Ni -7.433 3.800 50.320", "Ni -7.768 4.382 52.898", "Ni -7.778 1.063 50.393", "Si -8.560 2.416 48.753", "Si -5.670 0.745 49.481", "Si -6.653 2.451 52.013", "Si -9.540 4.118 51.316", "Ni -7.439 0.478 52.964", "Ni -4.562 5.480 45.275", "Ni -4.887 6.061 47.809", "Ni -4.888 2.721 45.352", "Si -5.680 4.081 43.700", "Si -2.788 2.411 44.393", "Si -3.772 4.123 46.926", "Si -6.660 5.792 46.234", "Ni -4.557 2.149 47.875", "Ni -4.546 5.467 50.324", "Ni -4.881 6.049 52.898", "Ni -4.890 2.731 50.393", "Si -5.668 4.084 48.750", "Si -2.783 2.411 49.481", "Si -3.766 4.118 52.013", "Si -6.653 5.785 51.316", "Ni -4.552 2.145 52.964", "Ni -10.333 2.146 45.277", "Ni -10.659 2.726 47.810", "Ni -10.658 6.056 45.348", "Si -11.441 0.750 43.692", "Si -8.560 5.745 44.391", "Si -9.546 0.788 46.929", "Si -0.881 2.459 46.232", "Ni -10.333 5.483 47.875", "Ni -10.322 2.132 50.322", "Ni -10.656 2.715 52.898", "Ni -10.666 6.064 50.392", "Si -11.444 0.750 48.750", "Si -8.558 5.744 49.483", "Si -9.540 0.784 52.013", "Si -0.879 2.451 51.316", "Ni -10.326 5.479 52.964", "Ni -1.667 0.484 45.296", "Ni -1.996 1.058 47.808", "Ni -1.997 4.389 45.345", "Si -2.787 5.751 43.707", "Si -11.446 4.083 44.383", "Si -0.883 5.783 46.929", "Si -3.771 0.786 46.233", "Ni -1.673 3.814 47.877", "Ni -1.659 0.465 50.318", "Ni -1.994 1.048 52.898", "Ni -2.004 4.398 50.393", "Si -2.787 5.748 48.750", "Si -11.445 4.078 49.481", "Si -0.879 5.785 52.013", "Si -3.766 0.784 51.316", "Ni -1.665 3.812 52.964"]}, "notes_on_the_results": {"warnings": ["On some of the other sites r²SCAN's Fermi level reaches a band edge, which limits their shifts.", "In r²SCAN a site about halfway to the interior of Si differs from the like site there by −0.17 eV, so that reference depends on its depth or its neighbours."]}, "run_times": ["r²SCAN relaxation in our DFT code, 24 runs (226 atoms): 291 to 685 s each on 16 vCPUs (AMD EPYC).", "search of the dopant's sites with the learned potential PET-MAD (226 atoms): 1,110 s on 16 vCPUs (AMD EPYC).", "r²SCAN single point in our DFT code, 21 runs (226 atoms): 69 to 882 s each on 16 vCPUs (AMD EPYC).", "HSE06 single point in our DFT code, 5 runs (226 atoms): 415 to 477 s each on 32 vCPUs (AMD EPYC).", "HSE06 single point in our DFT code, 5 runs (226 atoms): 348 to 419 s each on 16 vCPUs (AMD EPYC).", "r²SCAN relaxation in our DFT code, 5 runs (452 atoms): 649 to 961 s each on 32 vCPUs (AMD EPYC).", "r²SCAN single point in our DFT code, 5 runs (452 atoms): 353 to 893 s each on 32 vCPUs (AMD EPYC).", "r²SCAN band edges of a bulk crystal in our DFT code, 2 runs (2 atoms): 5 s each on 16 vCPUs (AMD EPYC).", "HSE06 band edges of a bulk crystal in our DFT code (2 atoms): 7 s on 16 vCPUs (AMD EPYC)."]}